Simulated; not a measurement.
{"formula": "Rb3TlBi2Se6", "space_group": "C2/m", "property": "electric field gradients and quadrupole couplings", "method": {"name": "r²SCAN+rVV10", "program": "dft", "known_error": "In our tests on 74 crystals, 83 quadrupole couplings of various elements lay typically 10% from the measured ones, and within 25% four times in five, though small ones can be far off."}, "notes": ["The gradients are for atoms at rest. Vzz is the tensor's principal value of largest size. A coupling is the size of eQVzz/h, for the isotope's tabulated quadrupole moment Q (Stone, IAEA, INDC(NDS)-0833, 2021, and for Bi arXiv:2503.19488). A site's number counts its element's sites in the structure's order. The gradients are calculated with harder PAW data than usual, which can change the gradients at elements other than Bi by about a tenth.", "Spin–orbit coupling is left out, which can move the gradients at and beside Tl and Bi. In our tests it moved some heavy elements' by next to nothing, and Bi's in Bi₂Se₃ by over half.", "The remaining notes are on the crystal's structure and ground state.", "Without spin–orbit coupling, a narrow gap in r²SCAN+rVV10 of a compound of Sb, Te, Hg or Tl can be too wide as well as too narrow."], "caution": "Some of these results are doubtful; see the notes after them.", "values": {"sites": {"Rb1": {"Vzz_1e21_V_per_m2": -4.99, "asymmetry": 0.08, "isotope": "87Rb", "quadrupole_coupling_size_MHz": 16.1, "highest_NQR_line_MHz": 8.06}, "Rb2": {"Vzz_1e21_V_per_m2": -4.94, "asymmetry": 0.05, "isotope": "87Rb", "quadrupole_coupling_size_MHz": 15.9, "highest_NQR_line_MHz": 7.97}, "Tl": {"Vzz_1e21_V_per_m2": 3.11, "asymmetry": 0.3}, "Bi": {"Vzz_1e21_V_per_m2": 1.14, "asymmetry": 0.1, "Vzz_axis": "at 55° to its shortest bond (to Se)", "isotope": "209Bi", "quadrupole_coupling_size_MHz": 11.7, "highest_NQR_line_MHz": 1.94}, "Se1": {"Vzz_1e21_V_per_m2": 5.84, "asymmetry": 0.87}, "Se2": {"Vzz_1e21_V_per_m2": 6.34, "asymmetry": 0.88}}}, "structure": {"cell": {"a": 7.377, "b": 12.769, "c": 8.313, "beta": 107.22}, "sites": [["Rb", "2a", 0, 0, 0], ["Rb", "4g", 0, 0.3304, 0], ["Tl", "2d", 0, 0.5, 0.5], ["Bi", "4h", 0, 0.1662, 0.5], ["Se", "4i", 0.2418, 0, 0.7032], ["Se", "8j", 0.2299, 0.3371, 0.7015]], "relaxed_in": "r²SCAN+rVV10", "starting_structure": "a calculated one from the Alexandria database"}, "ground_state": {"method": "r²SCAN+rVV10", "program": "dft", "energy_above_hull_meV_per_atom": 42, "magnetic_order": "none"}, "notes_on_the_results": {"notes": ["By Löwdin's projections, Bi's p orbital along the axis of Vzz holds 0.76 electrons, and the two across it 0.74 each on average. These counts move charge from anions to cations, so they compare only between sites with like neighbours, and to about 0.03 electron. In our tests an imbalance of under 0.2 electron followed the gradient poorly.", "Where the asymmetry is near 1, Vzz's sign and axis say little."]}, "run_times": {"this_property": ["r²SCAN+rVV10 single point with electric field gradients (12 atoms, 100 k-points, 800 eV cutoff): 65 s on 16 vCPUs (Intel Xeon).", "r²SCAN+rVV10 single point (12 atoms, 100 k-points): 20 s on 16 vCPUs (Intel Xeon).", "Together these used 23 vCPU-minutes."]}}